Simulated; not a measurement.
{"formula": "LaNiGa2", "space_group": "Cmmm", "property": "orbital make-up of the electronic states", "method": {"name": "r²SCAN, with Löwdin's projections of the states", "program": "our DFT code", "known_error": "In our tests on 61 crystals, our DFT code and VASP agreed within 0.05 eV on a centre and 1 point on a share nine times in ten, but another choice of orbitals often changes a share by 10 to 60% of itself, and typically moves a centre by 0.1 eV, or by 0.3 for an early metal's d and 0.7 for a metal's p."}, "notes": ["Our DFT code projects the states on free atoms' orbitals, made orthogonal by Löwdin's method, and our own script averages over energy, so counts and shares are approximate.", "A shell's centre is the mean energy of the middle 80% of its filled states, over all its element's atoms, and its marks are the means around their 10% and 90% points. Its count includes its share of the bonds, so a formally empty shell has one too.", "Energies are from the Fermi level, and states are counted down to −12 eV, or −17 for La 5d, Ga 4s and Ga 4p. A shell may have gaps between its marks, so its centre is a mean and needn't be a level. Weight in a distant band can pull a mark far out, and the centre too.", "Densities of states are of both spins, and are converged to about 5%, except beside narrow peaks and in dips. Those at the Fermi level are averaged over about 0.1 eV, so beside a steep edge they take in its tail.", "The rest of the states lies in shells that aren't named, such as most elements' outer s, or in no orbital, as between the atoms. Most metals' empty p shells aren't projected on, so their neighbours' counts and shares take in part of that weight.", "The d shell of La is wide enough to take in part of the neighbours' states, so its weight in the filled states and at the Fermi level can be too high.", "The f shell of La is empty in the free atom, so its count is mixed in from other states, and its weight in the filled states and at the Fermi level depends much on the projection."], "values": {"filled_shells": {"La 5d": {"electrons_per_atom": 2.1, "centre_eV": -2.21, "lower_mark_eV": -6.6, "upper_mark_eV": -0.3}, "La 4f": {"electrons_per_atom": 0.2, "centre_eV": -1.43, "lower_mark_eV": -4.5, "upper_mark_eV": -0.2}, "Ni 3d": {"electrons_per_atom": 8.8, "centre_eV": -1.92, "lower_mark_eV": -3.1, "upper_mark_eV": -1.0}, "Ga 4s": {"electrons_per_atom": 1.1, "centre_eV": -6.39, "lower_mark_eV": -8.5, "upper_mark_eV": -3.1}, "Ga 4p": {"electrons_per_atom": 2.3, "centre_eV": -2.52, "lower_mark_eV": -7.7, "upper_mark_eV": -0.4}}, "states_at_the_fermi_level_per_eV_per_atom": 0.64, "mean_states_per_eV_per_atom_in_ranges_from_the_fermi_level": {"−1.5 to 0 eV": 0.85, "−0.3 to 0 eV": 0.69, "0 to 0.3 eV": 0.57, "0 to 1.5 eV": 0.46}, "shares_at_the_fermi_level_percent": {"Ga 4p": 39, "La 5d": 32, "Ni 3d": 20, "La 4f": 3, "Ga 4s": 2, "the rest": 4}, "states_at_the_fermi_level_per_eV_per_atom_of_its_element": {"La 5d": 0.82, "La 4f": 0.077, "Ni 3d": 0.51, "Ga 4s": 0.02, "Ga 4p": 0.5}}, "structure": {"cell": {"a": 4.237, "b": 17.577, "c": 4.242}, "sites": [["La", "4i", 0, 0.3587, 0], ["Ni", "4j", 0, 0.0712, 0.5], ["Ga", "2a", 0, 0, 0], ["Ga", "2c", 0.5, 0, 0.5], ["Ga", "4j", 0, 0.2093, 0.5]], "relaxed_in": "r²SCAN", "starting_structure": "a calculated one from the Materials Project"}, "ground_state": {"method": "r²SCAN", "program": "our DFT code", "energy_above_hull_meV_per_atom": 0, "magnetic_order": "none"}, "notes_on_the_results": {"notes": ["Within 1.5 eV of the Fermi level the density of states, per eV and atom and averaged over about 0.1 eV, is highest (1.87) at the lower end of that range. Within 1.5 eV of the Fermi level it is lowest (0.25) at +1.40 eV."]}, "run_times": {"this_property": ["Our DFT code, r²SCAN single point with density of states (8 atoms, 9×9×9 k-mesh, 16×16×16 k-mesh for the density of states): 42 s on 16 vCPUs (Intel Xeon)."]}}